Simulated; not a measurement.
{"material": "Pb(111) on PbF₂(111) (fluorite structure)", "family": "metal films on oxides and halides", "design": {"metal": "Pb(111)", "substrate": "PbF2(111)"}, "interface": "Pb(111) on PbF₂(111) (fluorite structure)", "metal_structure": "fcc", "model": "A clean film on a clean face, at 0 K. It is strained to a common cell with at least six of its atoms to a layer, and never to a smaller one or a multiple of that, even where the two lattices match, so it usually meets the face at many different sites. The work of adhesion is the work to part them, or twice the metal's surface energy if that is less. The contact angle follows from it by the Young–Dupré equation.", "method": "r²SCAN+rVV10 with PAW at 450 eV, in the DFT code. The learned potential PET-MAD searched for the face's reconstruction and the film's placing, and DFT relaxed the lowest that it found, with the ceramic's lower half held and the film's outer layers rigid. There is no dipole correction. Each material's crystal and surface energy, and an insulator's band edges, were calculated once beforehand, and aren't among this design's timed runs.", "check_against_measurements": {"summary": "The work of adhesion was compared with published wetting, mostly read at second hand (Harding 1970, Ogino 1973, Li 1992, Gladkikh 2015, and others). Nearly all is of liquid drops, whose works were divided by 0.78, the median ratio of the liquids' measured tensions to the calculated surface energies. On 46 pairs, changes were 0.73 J/m² off, against 0.84 for predicting none, but changes of substrate alone were no better than predicting none, and Fe, Co and Ni on silica came out about 1 J/m² too low. So the least change is supported only for a change of metal. A single contact angle, fitted to all pairs, does better, at 0.60. Pairs that reacted in the laboratory were left out, though some are allowed here, such as Ti on MgO. The angle was not scored, and the height and the barrier are unchecked. Three pairs that were found later, on Y₂O₃ and BaTiO₃, were missed by 0.4 to 0.6 J/m², and leave those figures nearly as they are. Only 16 of the listed crystals were compared, so the rest are unchecked, as are films of Sb, Bi and compounds.", "properties": {"work of adhesion": {"bar": "missed, with an error in a change of 0.73 J/m² where at most 0.45 was allowed, and 73% of signs right where 80% were needed", "least_change_taken_as_resolved": "0.8 J/m²"}}, "failed": {"a work of adhesion's change between two substrates": "an error in a change of 0.68 J/m², against a bar of 0.45 and 0.60 for predicting no change"}}, "warnings": ["There is no spin–orbit coupling, which weakens the bonds of metallic bismuth, and lowers the conduction edge of a compound of lead or bismuth."], "work_of_adhesion_J_per_m2": 0.37, "work_to_part_J_per_m2": 0.37, "work_to_part_before_sides_relax_J_per_m2": 0.38, "work_to_part_by_PET_MAD_J_per_m2": 0.2, "given_back_as_sides_relax_J_per_m2": {"film": 0.0, "ceramic": 0.0}, "contact_angle_degrees": 101, "metal_surface_energy_J_per_m2": 0.47, "ceramic_surface_energy_mean_of_both_faces_J_per_m2": 0.38, "first_layer_above_highest_ceramic_atom_angstrom": 2.82, "first_layer_to_nearest_ceramic_atom": {"Pb–F": {"least_angstrom": 2.75, "mean_angstrom": 3.3, "film_atoms": 13, "film_atoms_near_the_least": 3, "near_means_within_angstrom": 0.35}, "Pb–Pb": {"least_angstrom": 3.68, "mean_angstrom": 3.89, "film_atoms": 13, "film_atoms_near_the_least": 12, "near_means_within_angstrom": 0.35}}, "in_the_top_angstrom_of_a_cell_of_the_bare_face": "1 F and 1 Pb", "area_angstrom2": 135.2, "film_principal_strains": [-0.0106, -0.0106], "angle_as_laid_between_film_shortest_in_plane_bond_and_face_shortest_repeat_degrees": 13.9, "k_mesh": [3, 3, 1], "electron_barrier_with_HSE06_edges_eV": 1.9, "ceramic_HSE06_gap_on_its_mesh_eV": 5.75, "barrier_range_over_the_middle_atoms_eV": 0.18, "barrier_definition": "The bulk's HSE06 conduction edge, lined up on the electrostatic potential at the slab's middle atoms, less the slab's r²SCAN+rVV10 Fermi level. The range is the span of those atoms' line-ups. That span is between single sites of a thin, relaxed slab, and isn't the mean's error. In 173 test designs the innermost atoms alone moved the mean by at most about 0.25 eV.", "bulk_HSE06_and_r2SCAN_edges_seconds_on_16_CPUs": 18, "crystals": ["PbF₂ is indexed in Fm-3m, with a = 5.891 Å, as DFT relaxed it. It started from the Crystallography Open Database's entry 9014557, which PET-MAD relaxed first."], "structure_relaxed_by_PET_MAD": {"cell_angstrom": [[12.496, 0.0, 0.0], [6.248, 10.822, 0.0], [0.0, 0.0, 30.954]], "elements": ["F", "F", "F", "F", "F", "F", "F", "F", "F", "Pb", "Pb", "Pb", "Pb", "Pb", "Pb", "Pb", "Pb", "Pb", "F", "F", "F", "F", "F", "F", "F", "F", "F", "F", "F", "F", "F", "F", "F", "F", "F", "F", "Pb", "Pb", "Pb", "Pb", "Pb", "Pb", "Pb", "Pb", "Pb", "F", "F", "F", "F", "F", "F", "F", "F", "F", "F", "F", "F", "F", "F", "F", "F", "F", "F", "Pb", "Pb", "Pb", "Pb", "Pb", "Pb", "Pb", "Pb", "Pb", "F", "F", "F", "F", "F", "F", "F", "F", "F", "Pb", "Pb", "Pb", "Pb", "Pb", "Pb", "Pb", "Pb", "Pb", "Pb", "Pb", "Pb", "Pb", "Pb", "Pb", "Pb", "Pb", "Pb", "Pb", "Pb", "Pb", "Pb", "Pb", "Pb", "Pb", "Pb", "Pb", "Pb", "Pb", "Pb", "Pb", "Pb", "Pb", "Pb", "Pb", "Pb", "Pb", "Pb", "Pb", "Pb", "Pb", "Pb", "Pb", "Pb", "Pb", "Pb", "Pb", "Pb", "Pb", "Pb", "Pb", "Pb"], "positions_angstrom": [[4.164, 2.404, 5.5], [6.246, 6.011, 5.5], [8.329, 9.618, 5.5], [8.329, 2.404, 5.5], [10.412, 6.011, 5.5], [12.494, 9.618, 5.5], [12.494, 2.404, 5.5], [14.577, 6.011, 5.5], [16.66, 9.618, 5.5], [2.078, 1.2, 6.155], [4.161, 4.807, 6.155], [6.244, 8.414, 6.155], [6.244, 1.2, 6.155], [8.326, 4.807, 6.155], [10.409, 8.414, 6.155], [10.409, 1.2, 6.155], [12.492, 4.807, 6.155], [14.574, 8.414, 6.155], [18.743, 10.821, 7.05], [14.578, 3.606, 7.05], [16.66, 7.213, 7.05], [10.412, 10.821, 7.05], [6.247, 3.606, 7.05], [8.33, 7.213, 7.05], [14.578, 10.821, 7.05], [10.412, 3.606, 7.05], [12.495, 7.213, 7.05], [2.081, 1.201, 8.611], [4.163, 4.808, 8.611], [6.246, 8.416, 8.611], [6.246, 1.201, 8.611], [8.329, 4.808, 8.611], [10.411, 8.416, 8.611], [10.411, 1.201, 8.611], [12.494, 4.808, 8.611], [14.577, 8.416, 8.611], [0.0, 0.0, 9.525], [2.083, 3.607, 9.525], [4.165, 7.215, 9.525], [4.165, 0.0, 9.525], [6.248, 3.607, 9.525], [8.331, 7.215, 9.525], [8.331, 0.0, 9.525], [10.413, 3.607, 9.525], [12.496, 7.215, 9.525], [4.171, 2.404, 10.461], [6.247, 6.013, 10.461], [8.332, 9.618, 10.462], [8.331, 2.401, 10.463], [10.412, 6.008, 10.448], [12.494, 9.622, 10.462], [12.501, 2.403, 10.448], [14.578, 6.015, 10.445], [16.663, 9.621, 10.461], [18.749, 10.834, 12.082], [14.576, 3.622, 12.077], [16.645, 7.21, 12.08], [10.409, 10.825, 12.089], [6.253, 3.61, 12.09], [8.338, 7.204, 12.08], [14.574, 10.814, 12.091], [10.428, 3.601, 12.082], [12.491, 7.205, 12.078], [4.176, 2.407, 12.944], [6.247, 6.016, 12.958], [8.327, 9.614, 12.961], [8.327, 2.392, 12.95], [10.396, 6.0, 12.936], [12.48, 9.622, 12.947], [12.504, 2.388, 12.936], [14.578, 6.022, 12.928], [16.658, 9.618, 12.959], [2.095, 1.218, 13.788], [4.157, 4.835, 13.798], [6.247, 8.417, 13.681], [6.244, 1.204, 13.733], [8.349, 4.794, 13.786], [10.402, 8.392, 13.788], [10.441, 1.194, 13.788], [12.496, 4.808, 13.829], [14.557, 8.409, 13.799], [21.717, 3.996, 16.635], [25.087, 4.774, 16.543], [15.999, 5.508, 16.614], [26.15, 8.076, 16.605], [19.332, 6.426, 16.78], [16.962, 8.91, 16.773], [20.778, 0.596, 16.686], [22.744, 7.322, 16.646], [20.297, 9.744, 16.799], [11.576, 1.448, 16.657], [23.679, 10.596, 16.696], [14.949, 2.207, 16.621], [18.383, 3.066, 16.676], [22.227, 1.987, 19.455], [13.083, 2.81, 19.464], [16.427, 3.627, 19.446], [14.044, 6.12, 19.459], [19.811, 4.458, 19.48], [17.39, 6.949, 19.517], [27.501, 9.456, 19.48], [23.188, 5.299, 19.467], [20.792, 7.783, 19.53], [18.374, 10.308, 19.529], [24.158, 8.608, 19.458], [15.497, 0.308, 19.498], [18.856, 1.133, 19.451], [10.204, 0.031, 22.594], [13.569, 0.864, 22.594], [16.933, 1.696, 22.594], [14.53, 4.194, 22.594], [20.297, 2.529, 22.594], [17.894, 5.026, 22.594], [15.491, 7.523, 22.594], [23.662, 3.361, 22.594], [21.259, 5.858, 22.594], [18.856, 8.356, 22.594], [24.623, 6.691, 22.594], [22.22, 9.188, 22.594], [25.584, 10.021, 22.594], [21.739, 3.916, 25.454], [25.104, 4.748, 25.454], [15.972, 5.581, 25.454], [26.065, 8.078, 25.454], [19.336, 6.413, 25.454], [16.933, 8.911, 25.454], [20.778, 0.586, 25.454], [22.701, 7.246, 25.454], [20.298, 9.743, 25.454], [11.646, 1.419, 25.454], [23.662, 10.576, 25.454], [15.011, 2.251, 25.454], [18.375, 3.084, 25.454]]}, "structure_relaxed_by_DFT": {"cell_angstrom": [[12.496, 0.0, 0.0], [6.248, 10.822, 0.0], [0.0, 0.0, 30.954]], "elements": ["F", "F", "F", "F", "F", "F", "F", "F", "F", "Pb", "Pb", "Pb", "Pb", "Pb", "Pb", "Pb", "Pb", "Pb", "F", "F", "F", "F", "F", "F", "F", "F", "F", "F", "F", "F", "F", "F", "F", "F", "F", "F", "Pb", "Pb", "Pb", "Pb", "Pb", "Pb", "Pb", "Pb", "Pb", "F", "F", "F", "F", "F", "F", "F", "F", "F", "F", "F", "F", "F", "F", "F", "F", "F", "F", "Pb", "Pb", "Pb", "Pb", "Pb", "Pb", "Pb", "Pb", "Pb", "F", "F", "F", "F", "F", "F", "F", "F", "F", "Pb", "Pb", "Pb", "Pb", "Pb", "Pb", "Pb", "Pb", "Pb", "Pb", "Pb", "Pb", "Pb", "Pb", "Pb", "Pb", "Pb", "Pb", "Pb", "Pb", "Pb", "Pb", "Pb", "Pb", "Pb", "Pb", "Pb", "Pb", "Pb", "Pb", "Pb", "Pb", "Pb", "Pb", "Pb", "Pb", "Pb", "Pb", "Pb", "Pb", "Pb", "Pb", "Pb", "Pb", "Pb", "Pb", "Pb", "Pb", "Pb", "Pb", "Pb", "Pb"], "positions_angstrom": [[4.164, 2.404, 5.5], [6.246, 6.011, 5.5], [8.329, 9.618, 5.5], [8.329, 2.404, 5.5], [10.412, 6.011, 5.5], [12.494, 9.618, 5.5], [12.494, 2.404, 5.5], [14.577, 6.011, 5.5], [16.66, 9.618, 5.5], [2.078, 1.2, 6.155], [4.161, 4.807, 6.155], [6.244, 8.414, 6.155], [6.244, 1.2, 6.155], [8.326, 4.807, 6.155], [10.409, 8.414, 6.155], [10.409, 1.2, 6.155], [12.492, 4.807, 6.155], [14.574, 8.414, 6.155], [18.743, 10.821, 7.05], [14.578, 3.606, 7.05], [16.66, 7.213, 7.05], [10.412, 10.821, 7.05], [6.247, 3.606, 7.05], [8.33, 7.213, 7.05], [14.578, 10.821, 7.05], [10.412, 3.606, 7.05], [12.495, 7.213, 7.05], [2.081, 1.201, 8.611], [4.163, 4.808, 8.611], [6.246, 8.416, 8.611], [6.246, 1.201, 8.611], [8.329, 4.808, 8.611], [10.411, 8.416, 8.611], [10.411, 1.201, 8.611], [12.494, 4.808, 8.611], [14.577, 8.416, 8.611], [0.0, 0.0, 9.525], [2.083, 3.607, 9.525], [4.165, 7.215, 9.525], [4.165, 0.0, 9.525], [6.248, 3.607, 9.525], [8.331, 7.215, 9.525], [8.331, 0.0, 9.525], [10.413, 3.607, 9.525], [12.496, 7.215, 9.525], [4.163, 2.406, 10.42], [6.246, 6.014, 10.419], [8.328, 9.618, 10.419], [8.33, 2.405, 10.422], [10.41, 6.012, 10.414], [12.494, 9.618, 10.42], [12.495, 2.403, 10.414], [14.578, 6.012, 10.412], [16.662, 9.62, 10.419], [18.742, 10.845, 12.023], [14.565, 3.619, 12.019], [16.638, 7.206, 12.024], [10.419, 10.829, 12.023], [6.243, 3.604, 12.023], [8.347, 7.202, 12.025], [14.572, 10.823, 12.022], [10.43, 3.617, 12.02], [12.499, 7.197, 12.019], [4.174, 2.405, 12.905], [6.247, 6.016, 12.908], [8.331, 9.619, 12.908], [8.328, 2.401, 12.907], [10.4, 6.013, 12.897], [12.493, 9.628, 12.906], [12.5, 2.395, 12.897], [14.584, 6.023, 12.893], [16.663, 9.626, 12.907], [2.083, 1.204, 13.56], [4.161, 4.819, 13.57], [6.247, 8.421, 13.506], [6.246, 1.206, 13.55], [8.332, 4.811, 13.553], [10.411, 8.416, 13.553], [10.414, 1.202, 13.552], [12.497, 4.81, 13.654], [14.572, 8.417, 13.57], [21.75, 3.926, 16.454], [25.105, 4.751, 16.404], [15.987, 5.568, 16.461], [26.069, 8.067, 16.446], [19.357, 6.423, 16.532], [16.936, 8.883, 16.527], [20.778, 0.569, 16.448], [22.701, 7.268, 16.482], [20.278, 9.752, 16.543], [11.633, 1.408, 16.485], [23.645, 10.587, 16.458], [14.991, 2.254, 16.456], [18.389, 3.089, 16.448], [22.219, 1.989, 19.236], [13.091, 2.812, 19.276], [16.442, 3.634, 19.24], [14.045, 6.138, 19.276], [19.8, 4.461, 19.25], [17.399, 6.968, 19.29], [27.503, 9.482, 19.252], [23.178, 5.302, 19.274], [20.779, 7.794, 19.298], [18.375, 10.312, 19.294], [24.151, 8.626, 19.247], [15.507, 0.306, 19.264], [18.856, 1.139, 19.2], [10.205, 0.033, 22.246], [13.57, 0.866, 22.246], [16.934, 1.698, 22.246], [14.531, 4.196, 22.246], [20.298, 2.531, 22.246], [17.895, 5.028, 22.246], [15.492, 7.525, 22.246], [23.663, 3.363, 22.246], [21.26, 5.86, 22.246], [18.856, 8.358, 22.246], [24.624, 6.693, 22.246], [22.221, 9.19, 22.246], [25.585, 10.023, 22.246], [21.74, 3.918, 25.106], [25.104, 4.75, 25.106], [15.973, 5.583, 25.106], [26.066, 8.08, 25.106], [19.337, 6.415, 25.106], [16.934, 8.913, 25.106], [20.779, 0.588, 25.106], [22.702, 7.248, 25.106], [20.298, 9.745, 25.106], [11.647, 1.421, 25.106], [23.663, 10.578, 25.106], [15.012, 2.253, 25.106], [18.376, 3.086, 25.106]]}, "run_times": ["search of a film's placings with PET-MAD (133 atoms): 77 s on 16 vCPUs (AMD EPYC).", "r²SCAN+rVV10 relaxation of a slab, 5 runs (52 to 133 atoms): 49 to 706 s each on 16 vCPUs (AMD EPYC).", "r²SCAN+rVV10 levels of a slab (133 atoms): 166 s on 16 vCPUs (AMD EPYC)."]}